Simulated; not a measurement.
{"formula": "Mn3Al4", "space_group": "C2/m", "property": "plasma frequency and Fermi velocity", "method": {"name": "r²SCAN", "program": "The DFT code and BoltzTraP2 26.3.1", "known_error": "In our tests on 28 metals, its plasma frequencies missed the measured ones by 13% in the median and were mostly too high, most of all in the magnets Fe and FeSn, at 1.7 and 2.6 times the measured."}, "notes": ["BoltzTraP2 interpolated the bands from 2321 irreducible k-points. The sums over the Fermi surface are at 300 K, without spin–orbit coupling. The plasma frequency is Drude's, unscreened. All electrons are taken to have one mean free path λ, which isn't calculated. Correlations that make electrons heavier are left out.", "These are the figures of the magnetic order that is given, and can change much with that order.", "The remaining notes are on the crystal's structure and ground state.", "The crystal's structure is within 0.1 Å of space group Immm.", "r²SCAN can give a metal moments that are too large, or that the real one lacks, and can choose the wrong order.", "r²SCAN's large moments on Mn made several metals' volumes over 5% too large in our tests."], "caution": "The crystal's structure or ground state is in some doubt; see the notes after the results.", "structure": {"cell": {"a": 19.5, "b": 2.846, "c": 3.699, "beta": 100.58}, "sites": [["Mn", "2a", 0, 0, 0], ["Mn", "4i", 0.2849, 0, 0.2921], ["Al", "4i", 0.1453, 0, 0.1397], ["Al", "4i", 0.4305, 0, 0.4341]], "relaxed_in": "r²SCAN", "starting_structure": "a calculated one from the Alexandria database"}, "values": {"plasma_frequency_eV": 3.12, "rms_fermi_velocity_1e5_m_per_s": 3.2, "resistivity_times_mean_free_path_1e-16_ohm_m2": 18.1, "lowest_plasma_frequency_eV": 2.19, "highest_plasma_frequency_eV": 3.89, "resistivity_times_mean_free_path_along_best_axis_1e-16_ohm_m2": 12.3, "resistivity_times_mean_free_path_along_worst_axis_1e-16_ohm_m2": 33.4}, "ground_state": {"method": "r²SCAN", "program": "dft", "energy_above_hull_meV_per_atom": 121, "magnetic_order": "antiferromagnetic", "kind_of_order_is_decided_in_this_method": false}, "notes_on_the_results": {"notes": ["The plasma frequency is 3.89 eV along b, 3.06 at 16° from c and 2.19 at 16° from the normal to the bc plane, with a root mean square of 3.12. On their own k-mesh, these sums have 0.53 states per eV and atom at the Fermi level.", "The resistivity times λ is 12.3 × 10⁻¹⁶ Ω m² along b, 18.2 at 19° from c and 33.4 at 19° from the normal to the bc plane, with a harmonic mean of 18.1.", "The remaining notes are on the crystal's structure and ground state.", "The crystal's relaxation began in space group I4/mmm with 7 atoms in the primitive cell, and didn't keep that symmetry.", "The magnetic order is undecided, since the lowest states are too close to rank with confidence."]}, "run_times": {"this_property": ["r²SCAN single point with band energies, 11 runs (14 atoms, 480 k-points, spin-polarised): from 24 s (bands at 111 k-points) to 41 s (bands at 580 k-points) on 16 vCPUs (AMD EPYC), summing to 6.0 min.", "BoltzTraP2, band interpolation and Boltzmann transport, 4 runs (14 atoms, 18 bands): from 5 s (111 irreducible k-points) to 29 s (2,321 irreducible k-points) on 4 vCPUs (Intel Xeon), summing to 47 s.", "Together these used 1.7 vCPU-hours."]}}